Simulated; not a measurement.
{"formula": "Ag3Mg2F7", "space_group": "I4/mmm", "property": "band gap", "method": {"name": "HSE06, without phonons or spin–orbit coupling, but for the values that name the coupling", "program": "dft", "known_error": "In our tests on 80 compounds of Cu or Ag, HSE06 missed the measured gap by 0.35 eV on average, and was usually too narrow."}, "notes": ["Coordinates of k are in the reciprocal axes of the conventional cell."], "values": {"band_gap_eV": 3.6, "gap_type": "indirect", "valence_top_at": "zone-boundary point k = (0.5, 0, 0.5)", "conduction_bottom_at": "Γ", "least_direct_gap_eV": 4.0, "least_direct_gap_at": "Γ", "band_gap_with_spin_orbit_eV": 3.5}, "structure": {"cell": {"a": 3.895, "c": 20.02}, "sites": [["Ag", "2a", 0, 0, 0], ["Ag", "4e", 0, 0, 0.189], ["Mg", "4e", 0, 0, 0.4015], ["F", "2b", 0, 0, 0.5], ["F", "4e", 0, 0, 0.3032], ["F", "8g", 0, 0.5, 0.097]], "relaxed_in": "r²SCAN", "starting_structure": "a calculated one from the Alexandria database"}, "ground_state": {"method": "r²SCAN", "program": "dft", "energy_above_hull_meV_per_atom": 28, "band_gap_eV": 2.1, "magnetic_order": "none"}, "notes_on_the_results": {"notes": ["The gap with spin–orbit coupling is HSE06's, less the 0.10 eV that the coupling takes from the gap in r²SCAN on this structure."]}, "run_times": {"this_property": ["HSE06 single point with band energies (12 atoms, 64 k-points, bands at 2 k-points): 14 s on 16 vCPUs (AMD EPYC).", "r²SCAN+SOC single point with band energies (12 atoms, 64 k-points, with a search for the band edges over many further k-points): 12 s on 16 vCPUs (AMD EPYC).", "Together these used 6.9 vCPU-minutes.", "Of these, the runs added for a study of the band edges with spin–orbit coupling (methods run: r²SCAN+SOC) used 3.2 vCPU-minutes.", "A calculation may also rest on runs that weren't added for it."]}}